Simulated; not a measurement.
{"film": "amorphous InGaZnO₄ of low density (5.24 g/cm³)", "defect": "one H in an oxygen vacancy", "method": "Plane-wave PAW DFT in VASP 6.6.1, with the potentials In_d, Ga_d_GW, Zn, O and H, at 450 eV, in a periodic amorphous cell of about 72 metal atoms, made self-consistent at the one k-point (¼, ¼, ¼). Each run begins with a rough one in PBEsol, which in a charged cell gives a BRMIX warning, as it starts from neutral atoms. Every run is a single point at a structure that r²SCAN relaxed in our DFT code, in a cell that a learned potential had quenched. A defect's structure is a minimum from a search about one site. It needn't be the lowest there, nor its charge the stable one. The cell has one defect for about 100 O, and a uniform background cancels any charge. Its O are matched to the perfect film's by the least movement, which also names any vacant site, and a distance from the defect is from the nearest of that site and its H. r²SCAN and LAK are meta-GGAs, and HSE06 is a screened hybrid. A shift is a core electron's binding energy, as XPS sees it, less its element's mean in the perfect cell. An initial-state shift has no hole, and is that of the depth of r²SCAN's 1s level, for the metals too. A shift with the hole comes from the cost in total energy of taking an electron from one atom's O 1s, In 3d, Ga 2p or Zn 2p shell and out of the cell, while the valence electrons relax, without spin, and the atoms and the other core electrons are held. That cost less the 1s level's depth is set against its mean over eight O, or two atoms of that metal, drawn at random from the perfect cell, and the difference is added to the initial-state shift. A defect's cell is aligned with the perfect one on the levels of the half of the atoms that lie furthest from the defect. The atoms described are any hydroxyl's O, the nearest metal to any H on metal and, where electrons are trapped, the nearby metal or pair of metals whose spheres gain most s electrons in r²SCAN. Beside an H, those must also match the metals that hold the electrons in our DFT code. If that leaves no O or no metal, the most changed one is added, which is that within 4 Å whose 1s level the defect moves most, up or down. In, Ga and Zn count as bonded to O within 2.65, 2.35 and 2.5 Å, and to H within 2.45, 2.2 and 2.25, and H to O within 1.3.", "film's_making": "The film is modelled by 8 cubic, periodic and stoichiometric cells of 168 atoms, with no surface and no hydrogen of their own. A learned potential cooled each from a melt, at 10 K/ps from 1,900 to 700 K, in a swollen box that it then released, which left it less dense, with wider voids. r²SCAN relaxed the cells to zero pressure, though a cube keeps a shear stress of about 1 GPa, and aged them: it put a vacancy (neutral, and +2) or a proton at each O, or a hydride beside each metal atom, relaxed, undid that and relaxed again, and kept any form that was over 0.04 eV lower with no O–O or metal–metal bond. A wider search can still find lower ones. A sputtered or ALD film isn't made so, and its structure may differ.", "known_errors": "An initial-state shift can have the wrong sign beside a defect: in our first 450 or so defects, r²SCAN's hole added 0.4 to 1.0 eV at a hydroxyl, and took 0.3 to 1.0 eV from a metal with trapped electrons, 0.2 ± 0.1 from a hydride's metal and 0.1 ± 0.2 from an O beside a vacancy. Beside a charged defect that was alone, with no free carriers, the shifts would be roughly 0.2 eV higher for each positive charge and lower for each negative one, which can be 100% of them, and that isn't added. The few drawn atoms leave the zero of the shifts with a hole unsure by about 0.04 eV, or 8% of a shift of 0.5 eV. In five defects' cells, a cutoff of 600 eV or four k-points moved r²SCAN's shifts by at most 0.01 eV, or 2% of their mean size. Between gases, such shifts were within about 5% of those of PySCF with all electrons, though each metal had only two or three gases. No larger cell was tried, and no second code has repeated a film.", "lab_check": "Against hydroxyls' measured O 1s shifts in eight crystalline hydroxides and oxyhydroxides, r²SCAN's were 14% (0.16 eV) off on average, mostly too small, which passes our bar of 25%. LAK's and HSE06's were 12% off. In amorphous InGaZnO₄, ZnGa₂O₄ and ZnAl₂O₄, seven separations of O 1s from a metal's line, less the same in that metal's own oxide, were 92% (0.23 eV) off in r²SCAN, which misses that bar, though the sources themselves scatter by 0.1 to 0.3 eV. The shifts of metal–metal bonds in GaSe and InSe had the right sign and were 33% too small, but are too few for a test. No shift at a vacancy or a hydride was checked.", "series": "XPS shifts: single H atoms in oxygen vacancies in amorphous InGaZnO₄ of low density (5.24 g/cm³)", "cell": {"name": "cell 8, site 78", "atoms_with_no_defect": "In24 Ga24 Zn24 O96", "side_Å": 13.34, "film's_density_g/cm³": 5.24}, "charge": "−1", "hydrogen_is": "H on metal", "metals_about_the_vacant_site_in_the_perfect_film": "GaZn2", "atoms_within_4_Å_of_the_defect_or_described_below,_by_their_numbers_in_this_cell,_xyz_in_Å": "the vacant site: 0.18 -1.42 -0.03; H 167: 0.00 0.00 0.00; Zn 66: -1.57 -0.24 -0.08; Zn 64: -0.34 -2.93 -0.39; Zn 65: 0.68 1.19 0.92; Ga 43: 1.41 -1.88 1.08; O 153: 0.16 1.98 -1.61; O 146: -2.18 -2.00 -0.99; O 132: 1.47 -0.29 2.15; O 114: -2.34 1.00 -1.31; O 148: -0.93 1.96 1.99; O 77: 2.53 0.53 -1.56; O 83: -2.59 -0.59 1.55; O 117: -0.29 -3.43 -2.35; O 95: 3.25 -1.82 0.47; Ga 36: 1.25 1.14 -2.73; O 165: 1.54 -3.39 2.23; O 134: 1.84 2.67 0.58; O 133: -1.29 -4.37 0.87; Ga 30: -2.12 0.75 2.75; Ga 34: -1.57 2.65 -1.91; Zn 69: -1.94 -2.52 -2.87; In 19: 3.63 -1.17 -1.50; Zn 67: 0.82 3.67 -0.75; O 125: 2.20 -4.54 -1.03; O 155: 0.52 -0.14 -3.83; Zn 62: 3.16 2.16 -0.65; Zn 60: 1.63 -3.80 -2.75; In 6: -0.29 -4.08 2.83; Zn 56: 2.12 -4.73 0.92", "about_this_form": ["A wider search in r²SCAN has since found a lower form at this site and charge.", "In r²SCAN this form's highest filled level lies over the conduction edge or within 0.3 eV of it, so in a larger cell the band may take its electrons.", "Its H is bonded as at charge +1, and metals nearby trap the two further electrons. Except in Ga-rich films with no In, such forms nearly always lie over their site's form at +1 in HSE06, even with the Fermi level at the conduction edge."], "atoms": [{"line": "O 1s of atom 153", "is": "the most changed O within 4 Å", "neighbours_(and_how_many_O_each_metal_has)": "Ga at 1.78 Å (4 O), Ga at 1.88 Å (5 O), Zn at 2.01 Å (4 O)", "from_the_defect_Å": 2.55, "in_the_perfect_film": "Ga at 1.82 Å (4 O), Ga at 1.96 Å (5 O), Zn at 2.16 Å (4 O), Zn at 2.20 Å (4 O)", "moved_from_there_Å": 0.47, "initial-state_shift_in_r²SCAN_eV": -1.15, "of_which_the_change_from_the_perfect_film_eV": -0.77, "shift_with_the_hole_eV": {"r²SCAN": -0.88, "LAK": -0.92, "HSE06": -0.93}}, {"line": "Zn 2p of atom 66", "is": "the nearest metal to an H on metal", "neighbours": "O at 1.91, 1.96 and 2.07 Å; H at 1.59 Å; nearest metal Zn at 2.85 Å", "from_the_defect_Å": 1.59, "in_the_perfect_film": "O at 1.91, 1.94, 1.98 and 2.09 Å; nearest metal Zn at 2.81 Å", "moved_from_there_Å": 0.24, "initial-state_shift_in_r²SCAN_eV": 0.15, "of_which_the_change_from_the_perfect_film_eV": 0.24, "shift_with_the_hole_eV": {"r²SCAN": -0.22, "LAK": -0.28, "HSE06": -0.25}}, {"line": "Ga 2p of atom 43", "is": "a metal with a share of the trapped electrons", "neighbours": "O at 1.91, 1.92 and 1.94 Å; nearest metal Zn at 2.51 Å", "from_the_defect_Å": 1.72, "in_the_perfect_film": "O at 1.83, 1.83, 1.84 and 1.88 Å; nearest metal Zn at 3.10 Å", "moved_from_there_Å": 0.34, "s_electrons_gained_in_r²SCAN": 0.11, "initial-state_shift_in_r²SCAN_eV": -0.19, "of_which_the_change_from_the_perfect_film_eV": -0.1, "shift_with_the_hole_eV": {"r²SCAN": -0.71, "LAK": -0.71, "HSE06": -0.77}}, {"line": "Zn 2p of atom 64", "is": "a metal with a share of the trapped electrons", "neighbours": "O at 2.03, 2.13 and 2.15 Å; nearest metal Ga at 2.51 Å", "from_the_defect_Å": 1.64, "in_the_perfect_film": "O at 1.96, 1.96, 1.97 and 2.08 Å; nearest metal Zn at 2.81 Å", "moved_from_there_Å": 0.39, "s_electrons_gained_in_r²SCAN": 0.08, "initial-state_shift_in_r²SCAN_eV": 0.52, "of_which_the_change_from_the_perfect_film_eV": 0.42, "shift_with_the_hole_eV": {"r²SCAN": -0.05, "LAK": -0.06, "HSE06": -0.1}}], "other_atoms_within_4_Å": {"columns": "the atom (and its neighbours), its distance from the defect in Å, its initial-state shift in r²SCAN, and the change in that from the perfect film, in eV", "rows": ["Zn 65 (3 O and 1 H, was 4 O) 1.65 0.07 -0.19", "O 146 (GaZn3) 2.61 0.43 0.11", "O 132 (Ga2Zn) 2.62 -0.16 -0.49", "O 114 (InGaZn) 2.87 -0.28 -0.19", "O 148 (InGaZn2) 2.94 0.16 -0.26", "O 77 (InGaZn) 3.02 -0.31 -0.08", "O 83 (InGaZn) 3.08 -0.44 0.02", "O 117 (InZn3) 3.10 -0.24 -0.16", "O 95 (InGa2) 3.14 0.06 -0.27", "Ga 36 (4 O) 3.21 -0.58 -0.37", "O 165 (InGaZn) 3.29 -0.34 -0.36", "O 134 (Zn3) 3.30 -0.69 -0.02", "O 133 (InGaZn2) 3.42 0.10 -0.17", "Ga 30 (4 O) 3.56 0.00 -0.05", "Ga 34 (5 O) 3.62 -0.56 -0.23", "Zn 69 (4 O) 3.70 0.17 0.04", "In 19 (5 O) 3.76 -0.18 -0.07", "Zn 67 (4 O) 3.83 -0.40 -0.40", "O 125 (In2Zn2) 3.85 -0.59 -0.14", "O 155 (Ga2Zn) 3.87 0.07 -0.11", "Zn 62 (3 O) 3.88 0.26 0.06", "Zn 60 (4 O) 3.89 -0.27 -0.13", "In 6 (5 O, was 6 O) 3.94 0.01 -0.10", "Zn 56 (4 O) 3.96 -0.20 -0.10"]}, "initial-state_shifts_in_r²SCAN_of_the_cell's_95_O": {"mean_change_from_the_perfect_film_of_the_14_within_4_Å_eV": -0.21, "greatest_eV": {"here": 0.72, "at_the_same_sites_in_the_perfect_film": 0.76}, "number_over_+0.8_eV": {"here": 0, "at_the_same_sites_in_the_perfect_film": 0}}, "rough_addition_to_the_shifts_beside_the_defect_if_it_were_alone,_with_no_background_or_free_carriers,_as_a_point_charge_in_the_film's_calculated_static_permittivity_eV": -0.25, "mean_seconds_for_one_hole_on_16_vCPUs,_with_the_last_two_starting_from_r²SCAN's_orbitals": {"the start in PBEsol": 241, "r²SCAN": 384, "LAK": 474, "HSE06": 2456}, "run_times": ["r²SCAN ground state, with core levels and field gradients, in VASP, 2 runs (168 atoms): 573 to 688 s each on 16 vCPUs (AMD EPYC, Intel Xeon).", "single points with a core hole in r²SCAN, then LAK, then HSE06, in VASP, 4 runs (168 atoms): 3,023 to 3,954 s each on 16 vCPUs (AMD EPYC, Intel Xeon).", "LAK ground state, with core levels and field gradients, in VASP (168 atoms): 681 s on 16 vCPUs (Intel Xeon).", "HSE06 ground state, with core levels and field gradients, in VASP (168 atoms): 3,656 s on 16 vCPUs (AMD EPYC)."]}